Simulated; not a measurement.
{"formula": "BeI2", "space_group": "Ibam", "property": "Seebeck coefficient against doping and temperature", "of": {"carriers": "holes"}, "method": {"name": "Boltzmann equation at a constant relaxation time, on HSE06's bands with spin–orbit coupling, as our own script fitted them to its levels and r²SCAN's", "program": "The DFT code and BoltzTraP2 26.3.1", "known_error": "In our only tests with gaps over 1 eV in r²SCAN, on three oxides and TiCoSb, whose gaps reach 2.2 eV, it fell short of all 14 measured coefficients, typically by a third."}, "notes": ["BoltzTraP2 interpolated the bands from 196 k-points that symmetry leaves distinct, and misses further points near the edges by about 1 meV.", "Each mass is that of one parabolic band with as many holes and the same conductivity or Seebeck coefficient.", "The values without an axis are for grains of all orientations side by side.", "While one sign of carrier conducts, the coefficient depends on how the relaxation time changes with energy, and not on its length. The second set of values has scattering in proportion to the density of states, which in doped crystals missed measurements by more, nearly always falling short, and sometimes had the wrong sign.", "Doping only moves the Fermi level in the static crystal's bands, which is crude at 10²¹ per cm³. Phonon drag and polarons are left out, and whether the crystal can be so doped or so heated isn't calculated.", "The remaining notes are on the crystal's structure and ground state.", "A real form can lie above another if it is made at high pressure or temperature. DFT can also misrank two forms, as r²SCAN puts rutile above anatase, and hcp Co above bcc.", "The gap of a halide in r²SCAN+rVV10 is typically 25 to 35% too narrow, by our tests.", "With spin–orbit coupling a gap in r²SCAN+rVV10 is usually too narrow, so it needn't be nearer the real one than the gap without."], "caution": "Some of these results are doubtful; see the notes after them.", "structure": {"cell": {"a": 5.985, "b": 11.329, "c": 6.01}, "sites": [["Be", "4a", 0, 0, 0.25], ["I", "8j", 0.224, 0.1186, 0]], "relaxed_in": "r²SCAN+rVV10", "starting_structure": "a measured one from the Crystallography Open Database"}, "values": {"net_doping_per_cm3": [1e+18, 1e+19, 1e+20, 1e+21], "seebeck_coefficient_microvolt_per_K": {"300 K": [477, 285, 133, 66], "600 K": [620, 424, 244, 113], "900 K": [702, 504, 312, 146]}, "seebeck_coefficient_with_scattering_by_density_of_states_microvolt_per_K": {"300 K": [394, 203, 54, 15], "600 K": [510, 314, 134, 29], "900 K": [589, 391, 202, 57]}, "seebeck_coefficient_by_axis_microvolt_per_K": {"a": {"300 K": [476, 284, 133, 66], "600 K": [620, 423, 243, 111], "900 K": [699, 501, 309, 142]}, "b": {"300 K": [470, 278, 125, 67], "600 K": [612, 416, 237, 116], "900 K": [699, 502, 311, 150]}, "c": {"300 K": [495, 303, 150, 65], "600 K": [637, 440, 256, 111], "900 K": [710, 512, 319, 146]}}, "conductivity_over_relaxation_time_1e18_per_ohm_m_s": {"300 K": [0.029, 0.28, 2.3, 17], "600 K": [0.021, 0.21, 2.0, 15], "900 K": [0.016, 0.16, 1.6, 13]}, "conductivity_over_relaxation_time_by_axis_1e18_per_ohm_m_s": {"a": {"300 K": [0.035, 0.34, 2.8, 20], "600 K": [0.025, 0.25, 2.3, 18], "900 K": [0.019, 0.19, 1.8, 15]}, "b": {"300 K": [0.036, 0.35, 2.7, 18], "600 K": [0.024, 0.24, 2.2, 16], "900 K": [0.018, 0.18, 1.7, 14]}, "c": {"300 K": [0.017, 0.16, 1.5, 13], "600 K": [0.014, 0.14, 1.4, 11], "900 K": [0.011, 0.11, 1.1, 9.2]}}, "fermi_level_below_the_valence_band_top_eV": {"300 K": [-0.08, -0.01, 0.07, 0.23], "600 K": [-0.23, -0.11, 0.02, 0.2], "900 K": [-0.42, -0.24, -0.06, 0.16]}, "conductivity_mass_in_electron_masses": {"300 K": [0.97, 1.0, 1.2, 1.7], "600 K": [1.3, 1.3, 1.4, 1.9], "900 K": [1.7, 1.7, 1.8, 2.2]}, "seebeck_mass_in_electron_masses": {"300 K": [0.88, 0.9, 1.1, 2.3], "600 K": [1.3, 1.4, 1.5, 2.1], "900 K": [1.7, 1.7, 1.7, 2.0]}, "highest_power_factor_over_relaxation_time_1e10_W_per_m_K2_s": {"300 K": 7.4, "600 K": 19, "900 K": 27}, "doping_at_that_power_factor_per_cm3": {"300 K": 1e+21, "600 K": 8e+20, "900 K": 8e+20}, "seebeck_coefficient_at_that_power_factor_microvolt_per_K": {"300 K": 66, "600 K": 123, "900 K": 158}, "with_a_coefficient_of_at_least_100_microvolt_per_K": {"highest_power_factor_over_relaxation_time_1e10_W_per_m_K2_s": {"300 K": 5.1}, "doping_at_that_power_factor_per_cm3": {"300 K": 3e+20}, "seebeck_coefficient_at_that_power_factor_microvolt_per_K": {"300 K": 100}}, "gap_of_these_bands_eV": 4.39}, "ground_state": {"method": "r²SCAN+rVV10", "program": "dft", "energy_above_hull_meV_per_atom": 13, "magnetic_order": "none"}, "notes_on_the_results": {"notes": ["The bands are r²SCAN's, corrected by a fit to HSE06's own levels at 47 k-points. Near the edges the fit misses a point that is left out of it by about 5 meV, on average.", "The bands have a gap of 4.39 eV, against a gap of 3.91 eV in r²SCAN with spin–orbit coupling.", "Within 0.3 eV of their top, the valence bands have maxima at Γ (one valley) and at Γ (one valley, 0.17 eV lower).", "The highest power factor is sought among the dopings of 10¹⁷ to 10²¹ per cm³ that give the coefficient the carriers' own sign, and leave the Fermi level within 0.5 eV of the gap. At 300 K it is still rising at one of those limits. At 300 K its coefficient is under 100 μV/K in size, so the carriers' own conduction of heat would leave a poor thermoelectric.", "The remaining notes are on the crystal's structure and ground state.", "The crystal lies 13 meV per atom above another structure of this formula, a measured one (COD 1526855) in space group I4_1/acd."]}, "run_times": {"this_property": ["r²SCAN single point, 2 runs (6 atoms): 6 s (48 k-points) and 10 s (200 k-points) on 4 vCPUs (AMD EPYC).", "r²SCAN single point with band energies, 3 runs (6 atoms, 48 k-points): from 6 s (bands at 11 k-points) to 11 s (bands at 77 k-points) on 4 vCPUs (AMD EPYC), summing to 24 s.", "r²SCAN+SOC single point with band energies, 4 runs (6 atoms, 48 k-points): from 10 s (bands at 24 k-points) to 29 s (bands at 120 k-points) on 16 vCPUs (Intel Xeon), summing to 72 s.", "r²SCAN+SOC single point with band energies (6 atoms, 48 k-points, bands at 11 k-points): 20 s on 4 vCPUs (Intel Xeon).", "Gaussian-process model of a hybrid's correction to the bands, 3 runs: 1 s each on 4 vCPUs (AMD EPYC), summing to 3 s.", "HSE06+SOC single point with band energies, 2 runs (6 atoms, 32 k-points, light settings): 78 s (bands at 16 k-points) and 1.9 min (bands at 20 k-points) on 16 vCPUs (Intel Xeon).", "BoltzTraP2, band interpolation and Boltzmann transport (6 atoms, 8 bands, 196 irreducible k-points): 4 s on 4 vCPUs (AMD EPYC).", "BoltzTraP2, band interpolation and search for valleys (6 atoms, 8 bands, 196 irreducible k-points): 2 s on 4 vCPUs (AMD EPYC).", "Together these used 75 vCPU-minutes."]}}